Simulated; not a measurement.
{"step": "ZrCl2* + H* → ZrCl* + HCl*", "face": "D0₂₃-ZrAl₃(110)", "about": "Part of a network of reactions for the thermal atomic layer deposition of ZrAl3 on itself. The slab was cut from the crystal at rev-vdW-DF2's lattice (a = 4.007, c = 17.296 Å), and is 8.6 Å thick, with its lowest 57% of atoms held and Al outermost. In rev-vdW-DF2 it had the lowest surface energy of 26 endings of 5 low-index faces that aren't polar, each in its smallest cell, at chemical potentials midway between those of the film's equilibria with its two neighbouring solids. In rev-vdW-DF2's tests of this slab with Cl, CO and an adatom, a finer k-mesh than the energies' moved an energy of adsorption by up to 0.03 eV (1.9%), a wider cell (where the site was the same) by 0.01 eV (0.7%), and more held layers by 0.05 eV (3.6%), where the percentages are of those energies' mean size. The film is taken to be this form of the crystal, though it may grow in another, or be amorphous.", "method": "Plane-wave PAW DFT in our DFT code. rev-vdW-DF2 made the structures and vibrations, from starts that learned potentials proposed, and r²SCAN+rVV10, optB88-vdW and RPBE are single points on those structures. optB88-vdW is close kin to rev-vdW-DF2, so their agreement shows little, and RPBE has no dispersion, so it binds large fragments too weakly. A star marks what is adsorbed. Each fragment is alone in its cell on a clean face, where a film that grows is crowded and rough. Energies are electronic, with no zero-point energy unless they say so. The slab is Al66Zr18, with its lowest 48 atoms held, in a cell of 1.47 nm² by 25 Å, with a dipole correction. Its k-mesh is 2×2 shifted for structures and 3×3 shifted for energies, which are extrapolated from a Gaussian smearing of 0.2 eV. Each energy had a search for lower electronic states. rev-vdW-DF2's also tested for a magnet, and the other methods have spin only where it found one. Wavenumbers are with the slab held still, so by the reduced mass the stretch of a bond to one of its atoms is too low, by up to about half where that atom is much the lighter. Reactants and products are each at their lowest found, and apart, from runs that aren't among those timed here. Atoms count as bonded within 1.22 times the sum of their covalent radii plus 0.1 Å, and hollows of different stacking aren't told apart.", "search": "The learned potential PET-MAD began 18 scans and 40 guesses with the bonds half made, and refined the lowest, which it also tried at 24 other places. Another learned potential climbed from 32 copies of the lowest tops. DFT tried 4 of the lowest paths, and a lower one may exist. Moves between sites and conformers are taken to be faster than the step. One calculator jumped between all these structures, which is the likely cause of any warning on its trajectory's energy.", "known_errors": ["Against 15 barriers of small molecules on Ru, Rh, Ir and NiAl, derived from measurements (three are those of functionals that match molecular beams, one of them RPBE), the mean absolute error was 0.41 eV (46% of the mean size) in rev-vdW-DF2, 0.50 (55%) in r²SCAN+rVV10, 0.35 (39%) in optB88-vdW and 0.16 (18%) in RPBE. On average rev-vdW-DF2 put the 7 from the gas 0.56 eV (77%) too low, the 5 splittings on the surface 0.29 eV (31%) too low and the 3 recombinations 0.28 eV (22%) too high. In rev-vdW-DF2, 29 differences between them of over 0.2 eV (0.87 on average) were 58% off, and 86% had the right sign. So rev-vdW-DF2 missed our pass mark (0.2 eV and 25%, with differences under 50% off and 85% right in sign). RPBE met it. Trends between faces are barely tested. No measured case had a halogen, a precursor or a large ligand, or was on Mo or a silicide.", "In all 26 whole reactions that were checked against tabulated enthalpies (of metal halides, carbonyls and RuO₄), all four methods put the way from the gaseous precursor to the film too far uphill, by a mean 1.6 to 1.9 eV a molecule (47% to 57% of the mean size). Their spread doesn't show this error, and how it's shared among the steps is unknown.", "A random 162 steps were searched again on PET-MAD alone, about three times as hard and from another seed. In rev-vdW-DF2 its top was over 0.1 eV lower (about 14% of a typical barrier) in 24, and that much higher in 11. Only 10 of the lower ones were converged saddles that lead to the products, and those were at most 0.5 eV lower.", "As a test of the program alone, VASP made r²SCAN+rVV10 single points on the same structures for 1099 steps of smaller fragments without spin. Its barriers differed from our DFT code's by a mean 0.004 eV (0.6% of their mean size), and by at most 0.03."], "outcome": "The top is a saddle that was converged on DFT's forces, with a negative curvature along its mode. DFT relaxations from its two sides gave the structures before and after it. Those could stop at 0.05 eV/Å, so either may be a shelf and no true minimum.", "top_above_the_reactants_eV": {"rev-vdW-DF2": 1.96, "r²SCAN+rVV10": 2.09, "optB88-vdW": 1.99, "RPBE": 1.75, "range": "0.34 eV, 17% of their mean size (0.13 eV without RPBE)"}, "reaction_energy_eV": {"rev-vdW-DF2": 1.94, "r²SCAN+rVV10": 2.09, "optB88-vdW": 1.98, "RPBE": 1.67, "range": "0.42 eV, 22% of their mean size (0.15 eV without RPBE)", "signs": "agree"}, "rates": {"about": "By transition-state theory, at kT/h over the highest in free energy of the top and the two sides, with no tunnelling, diffusion or count of equivalent paths. Where two fragments meet, a constant is per site, and is to be multiplied by both coverages. The adsorbate's atoms vibrate harmonically on a rigid slab, with imaginary modes and those under 50 cm⁻¹ raised to that, which understates the entropy of what is loosely bound.", "°C": [200, 300, 400], "forward": {"rev-vdW-DF2_zero_point_change_to_the_top_eV": 0.0, "rev-vdW-DF2_prefactor_over_the_top_at_300_°C_per_s": "2.8e+13", "log10_rate_constant_per_s": {"rev-vdW-DF2": [-7.5, -3.8, -1.2], "r²SCAN+rVV10": [-9.0, -5.0, -2.2], "optB88-vdW": [-7.9, -4.1, -1.4], "RPBE": [-5.3, -1.9, 0.4], "range": [3.7, 3.1, 2.6], "range_without_RPBE": [1.5, 1.2, 1.0]}}, "backward": {"rev-vdW-DF2_zero_point_change_to_the_top_eV": 0.0, "rev-vdW-DF2_prefactor_over_the_top_at_300_°C_per_s": "1.2e+12", "log10_rate_constant_per_s": {"rev-vdW-DF2": [12.0, 12.0, 12.0], "r²SCAN+rVV10": [12.0, 12.0, 12.1], "optB88-vdW": [12.0, 12.0, 12.0], "RPBE": [11.3, 11.4, 11.5], "range": [0.7, 0.6, 0.6], "range_without_RPBE": [0.0, 0.0, 0.1]}}}, "in_rev-vdW-DF2": {"apart": {"ZrCl2*": "Zr to 5 Al; Cl to 1 Al", "H*": "H to 2 Al", "ZrCl*": "Zr to 5 Al", "HCl*": "no bond to the slab"}, "along_the_path": {"before": {"eV_against_the_top_on_the_structures_mesh": -2.02, "parting_Zr1–Cl2_Å": 2.54, "forming_Cl2–H4_Å": 3.06, "bonded": "Zr to 5 Al; Cl to 1 Al; H to 1 Al"}, "top": {"eV_against_the_top_on_the_structures_mesh": 0.0, "parting_Zr1–Cl2_Å": 4.15, "forming_Cl2–H4_Å": 1.32, "bonded": "Zr to 5 Al"}, "after": {"eV_against_the_top_on_the_structures_mesh": 0.0, "parting_Zr1–Cl2_Å": 4.52, "forming_Cl2–H4_Å": 1.32, "bonded": "Zr to 5 Al"}}, "at_the_top": {"bonds_to_the_slab_Å": {"Zr1–Al(s)": [2.78, 2.86, 2.87, 2.91, 2.92]}, "own_bonds_Å": {"Zr1–Cl3": 2.36, "Cl2–H4": 1.32}, "bader_charge_e": 0.42, "bader_charges_e": {"Zr1": 1.17, "Cl2": -0.35, "Cl3": -0.64, "H4": 0.23}, "work_function_eV": {"clean": 4.21, "with_it": 4.89}, "largest_move_of_a_slab_atom_Å": 0.4, "wavenumbers_cm-1": "20i 26 36 42 61 110 135 150 191 268 370 2425", "structure_Å": "Zr1 0.00 0.00 1.26; Cl2 -2.32 -3.06 2.84; Cl3 0.39 0.07 3.59; H4 -2.52 -2.49 1.67; Al(s) -0.06 0.03 -1.52; Al(s) -2.58 0.52 0.12; Al(s) -0.59 2.55 0.11; Al(s) 0.50 -2.48 -0.19; Al(s) 2.47 -0.47 -0.19"}}, "notes_on_the_results": {"doubts": ["The minimum just before the top, with the reactants side by side, lies 0.11 eV below them apart, so the barrier from there is that much higher."]}, "run_times": ["a search for a fragment's poses with the learned potential PET-MAD (87 atoms): 950 s on 16 vCPUs (Intel Xeon).", "a search for a step's saddles with the learned potential PET-MAD (88 atoms): 1,965 s on 16 vCPUs (AMD EPYC).", "rev-vdW-DF2 search for a saddle and its ends in our DFT code, with the learned potential PET-MAD choosing the steps, 2 runs (88 atoms): 418 to 1,074 s each on 16 vCPUs (AMD EPYC, Intel Xeon).", "rev-vdW-DF2 relaxation of a slab in our DFT code (84 atoms): 34 s on 16 vCPUs (Intel Xeon).", "rev-vdW-DF2 single point on a slab in our DFT code, with a search for lower electronic states, 3 runs (84 to 88 atoms): 63 to 272 s each on 16 vCPUs (AMD EPYC, Intel Xeon).", "r²SCAN+rVV10 single point on a slab in our DFT code, with a search for lower electronic states, 2 runs (84 to 88 atoms): 99 to 146 s each on 16 vCPUs (AMD EPYC).", "optB88-vdW single point on a slab in our DFT code, with a search for lower electronic states, 2 runs (84 to 88 atoms): 56 to 74 s each on 16 vCPUs (AMD EPYC, Intel Xeon).", "RPBE single point on a slab in our DFT code, with a search for lower electronic states, 2 runs (84 to 88 atoms): 31 to 49 s each on 16 vCPUs (AMD EPYC, Intel Xeon).", "searches for saddles and their ends with a learned potential, and not DFT (88 atoms): 33 s on one shared H100.", "rev-vdW-DF2 force constants of an adsorbate by finite differences in our DFT code (88 atoms): 354 s on 16 vCPUs (Intel Xeon)."]}